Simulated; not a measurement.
{"film": "amorphous Ga–Zn oxide (Ga:Zn = 5:1)", "defect": "an oxygen vacancy", "series": "Oxygen vacancies in amorphous Ga–Zn oxide (Ga:Zn = 5:1), from site to site", "method": "Plane-wave PAW DFT in our DFT code, at the one k-point (¼, ¼, ¼) and at the film's own fixed lattice. r²SCAN found the structures, with the middle of a smooth cutoff at 330 eV in the searches and then at 540 eV. HSE06, DD-PBE0 and HISS are single points at those structures, at 510 eV. DD-PBE0 has 1/ε∞ = 0.309 of exact exchange, by the film's calculated ε∞, and HISS is a double range-separated hybrid. An even number of electrons was relaxed without spin, and then tested for a lower magnetic state in r²SCAN, but in the hybrids only at saddles with a narrow gap. \"HSE06, relaxed\" is no single point, but has each structure converged again in HSE06. At each charge DFT relaxed starting structures about the site, and for a full shell that stayed there a learned potential proposed more. The lowest form at the site was taken, which needn't be the lowest in the cell. Where hops were searched, it then settled, step by step, into any lower minimum that it reaches with its electrons kept, either over less than 0.2 eV or, if that minimum is no hop away, by a way no higher than its lowest hop. Values are for the settled form unless they say otherwise. A vacancy lies at that O site of the perfect film which is left over when all O are matched to those by the least movement, so it can move while trapped electrons stay on some of the same metals. An ionised one often settles at another site, and its main level then includes that move. Annealing, which wasn't done, would let an ionised one find lower sites and the glass close up further about it, and so raise its levels. A formation energy has the Fermi level at the conduction edge, counts O from ½O₂ and H from ½H₂ at rest, and has Kumagai and Oba's correction for a charge's images. A level (q/q′) is the Fermi level at which those charges tie. Levels are counted from the same method's conduction edge in the perfect cell, with its atoms at rest, so a negative one is in the gap and a positive one in the band. That edge is at Γ, from a 2×2×2 mesh. Electrons that spread over more than a quarter of the atoms are the band's, and give no value. Atoms' shares and charges, lengths and harmonic wavenumbers are r²SCAN's. A free energy adds the ideal gas and three modes for each atom that comes or goes, and no other change in the film's vibrations or edges. To see whether the glass itself had relaxed, each full shell's form was undone, with any missing O put back in the best of up to 25 holes. A form one hop away wasn't, and may include such a gain. It's the end of one of the lowest few hops, and others may end lower. In, Ga and Zn count as bonded to O within 2.65, 2.35 and 2.5 Å, and to H within 2.45, 2.2 and 2.25. A bond to O is broken or made if it passes that by 0.15 Å on both sides. Coordinates are in Å from the O, the vacant site, the H or the middle of two H.", "film's_making": "The film is modelled by 8 cubic, periodic and stoichiometric cells of 174 atoms, with no surface and no hydrogen of their own. A learned potential cooled each from a melt, at 10 K/ps from 1,900 to 700 K, at no pressure. r²SCAN relaxed the cells to zero pressure, though a cube keeps a shear stress of about 1 GPa, and aged them: it put a vacancy (neutral, and +2) or a proton at each O, or a hydride beside each metal atom, relaxed, undid that and relaxed again, and kept any form that was over 0.04 eV lower with no O–O or metal–metal bond. A wider search can still find lower ones. A sputtered or ALD film isn't made so, and its structure may differ.", "known_errors": "At 34 sites r²SCAN's search was repeated with twice the effort and another seed. Of their 60 forms, 49 kept their energy within 0.05 eV. Seven came out lower, by up to 0.4 eV (about 30% of r²SCAN's gap), and four higher, by up to 0.75. Forms in five compositions were relaxed again in cells eight times as large, in r²SCAN at the lower cutoff and with no new search. Some bare vacancies then gave their electrons to the band, and fell by 0.4 to 1.5 eV (30% of r²SCAN's gap or more), so the small cell can hold forms that a film wouldn't. They were all three neutral ones whose filled level lay within 0.3 eV of the conduction edge, three of 13 from there to 0.7, and seven of nine at +1 within 0.6, but none of 13 deeper forms. With electrons kept at the defect, 39 levels moved by 0.05 eV (root mean square; 4% of that gap), and 81 formation energies by 0.06, but 20 others, in which more than five atoms move over 0.5 Å, by 0.18 (15%). At the same structures, 16 r²SCAN levels differed in VASP by 0.04 eV, and 40 formation energies by 0.07 (root mean squares; 3 and 5% of the gap). From each method's conduction edge, 29 levels lay on average 0.57 eV higher in r²SCAN than in the RPA with G₀W₀'s edge, and 0.40 higher in HSE06 (19 and 14% of G₀W₀'s gap). DD-PBE0's and HISS's differed from the RPA's by 2 and 5% of it (root mean squares), though their gaps are 17% wider. Where the ionised vacancy barely stays at its site, how far it settles depends on the search. ", "lab_check": "We found no measured thermodynamic level or formation energy of this defect in an amorphous film, so those and their trends with composition are unchecked. In crystalline ZnO, each method makes the vacancy deep, with no stable +1 charge, as is observed. Its filled level's depth there was 32% (1.0 eV) less than its absorption peak's energy in HSE06, which misses our bar of 0.8 eV, and 9 to 11% less in DD-PBE0 and HISS. With no bar set, 53 neutral vacancies' filled levels in amorphous InGaZnO₄ were compared with the mean optical depths of states in two sorts of transistor, which were put down to vacancies only by comparison with DFT. On average HSE06's were 17 and 31% too shallow, DD-PBE0's 36 and 13% too deep, and HISS's within 15%. HSE06's gap of amorphous InGaZnO₄ is 21% under measured ones, and DD-PBE0's and HISS's are 8 to 9% over.", "cell": {"atoms": "Ga60 Zn12 O102", "side_Å": 12.89, "film's_density_g/cm³": 5.2}, "site": "cell 2, site 108 (Ga3), an O that was chosen at random, apart from its cell's others", "that_O_in_the_perfect_film": {"its_metals_(and_how_many_O_each_has)": "Ga at 1.79 Å (4 O), Ga at 1.88 Å (4 O), Ga at 1.91 Å (5 O)", "Bader_charge_e": -1.31, "electron's_potential_energy_over_the_mean_at_O_eV": -0.79, "atoms_within_3.5_Å_xyz": "O 0.00 0.00 0.00; Ga -1.73 0.43 -0.17; Ga 1.50 0.95 -0.64; Ga 0.63 -0.47 1.74; O 2.37 0.20 0.83; O -1.10 -1.38 2.28; O -2.54 0.69 1.45; O 0.84 1.17 2.65; O 1.76 0.78 -2.38; O -2.85 -0.61 -1.18; O 1.30 -2.10 -1.95; O 1.77 2.62 0.07; O -2.32 2.09 -0.62; O -0.71 -0.25 -3.18; Ga 1.06 -0.80 -3.12; Ga 2.30 1.97 1.74"}, "cell's_gap_eV": {"r²SCAN": 2.14, "HSE06": 3.33, "DD-PBE0": 4.63, "HISS": 4.25, "HSE06, relaxed": 3.37}, "calculated_static_permittivity_in_the_correction": 11.0, "charges": [{"charge": "+2", "starting_structures": "23, of which 23 went to another place or bonding", "has_settled_at_another_O_site": {"its_metals_(and_how_many_O_each_has)": "Ga at 1.86 Å (4 O), Ga at 1.98 Å (4 O), Zn at 2.01 Å (5 O), Ga at 2.08 Å (5 O)", "Bader_charge_e": -1.33, "electron's_potential_energy_over_the_mean_at_O_eV": 0.05}, "from_the_chosen_site_Å": 2.52, "film's_change": {"furthest_move": "O by 2.35 Å", "move_over_0.5_Å": "5 O, 2 Ga and 1 Zn", "bonds_broken": "5 Ga–O and 1 Zn–O", "bonds_made": "5 Ga–O and 1 Zn–O"}, "atoms_within_3.5_Å_xyz": "Zn 2.03 -0.92 0.41; O 0.69 -2.19 -0.50; O -2.24 -0.35 -0.67; Ga -2.04 -0.58 1.16; Ga -0.25 2.21 1.10; O -0.63 2.30 -0.71; O -1.47 0.99 1.90; Ga -1.65 1.19 -1.68; O 1.45 -0.72 2.24; O 1.51 1.89 1.50; O -1.06 -1.93 1.90; O 2.94 -0.10 -1.08; Ga -0.35 -3.15 0.67; O -0.75 0.69 -3.17", "formation_energy_eV": {"r²SCAN": 4.14, "HSE06": 4.5, "DD-PBE0": 5.69, "HISS": 5.59, "HSE06, relaxed": 4.56}, "of_which_the_images'_correction_in_r²SCAN_eV": 0.46}, {"charge": "+1", "starting_structures": "3", "trapped_electrons": {"of_the_highest_filled_level": "Ga with 3 O has 40% (and gains 0.55 e)"}, "has_settled_at_another_O_site": {"its_metals_(and_how_many_O_each_has)": "Ga at 1.86 Å (4 O), Ga at 1.98 Å (4 O), Zn at 2.01 Å (5 O), Ga at 2.08 Å (5 O)", "Bader_charge_e": -1.33, "electron's_potential_energy_over_the_mean_at_O_eV": 0.05}, "from_the_chosen_site_Å": 2.52, "film's_change": {"furthest_move": "O by 2.32 Å", "move_over_0.5_Å": "4 O, 1 Zn and 2 Ga", "bonds_broken": "4 Ga–O and 2 Zn–O", "bonds_made": "3 Ga–O and 1 Zn–O"}, "trapped_electrons'_Kohn–Sham_level_eV": {"r²SCAN": -1.21, "HSE06": -1.85, "DD-PBE0": -3.0, "HISS": -2.49, "HSE06, relaxed": -1.85}, "formation_energy_eV": {"r²SCAN": 4.2, "HSE06": 4.35, "DD-PBE0": 4.99, "HISS": 5.03, "HSE06, relaxed": 4.37}, "of_which_the_images'_correction_in_r²SCAN_eV": 0.12}, {"charge": "0", "starting_structures": "26, of which 3 went to another place or bonding", "trapped_electrons": {"of_the_highest_filled_level": "Ga with 3 O has 18% (and gains 0.76 e), Ga with 3 O has 12% (and gains 0.47 e)", "closest_of_those_metals": "Ga–Ga at 2.44 Å, against 3.30 in the perfect film"}, "film's_change": {"furthest_move": "O by 0.72 Å", "move_over_0.5_Å": "2 O and 1 Ga", "bonds_broken": "2 Ga–O", "bonds_made": "2 Ga–O"}, "atoms_within_3.5_Å_xyz": "Ga 0.93 0.98 -0.62; Ga -1.47 0.65 -0.36; O 1.80 -0.13 0.61; Ga 0.68 -0.50 2.01; O -1.03 -1.35 2.17; O -2.34 0.81 1.32; O 1.65 0.84 -2.31; O 1.62 2.54 0.13; O -2.69 -0.51 -1.28; O 1.21 -2.05 -2.04; O 0.88 1.16 2.81; Ga 1.06 -0.70 -3.18; O -2.64 2.04 -0.85", "trapped_electrons'_Kohn–Sham_level_eV": {"r²SCAN": -2.24, "HSE06": -3.13, "DD-PBE0": -4.33, "HISS": -3.89, "HSE06, relaxed": -3.13}, "formation_energy_eV": {"r²SCAN": 3.31, "HSE06": 3.13, "DD-PBE0": 3.23, "HISS": 3.44, "HSE06, relaxed": 3.13}}], "level_(+2/0)_from_the_conduction_edge_eV": {"r²SCAN": -0.41, "HSE06": -0.69, "DD-PBE0": -1.23, "HISS": -1.07, "HSE06, relaxed": -0.71}, "stable_charge_at_the_conduction_edge,_before_any_hop": {"r²SCAN": "0", "HSE06": "0", "DD-PBE0": "0", "HISS": "0", "HSE06, relaxed": "0"}, "those_methods_agree_on_it": true, "notes": ["At charge +2, the film doesn't go back once the defect is undone, but in r²SCAN stays 0.90 eV over where it began."], "note_on_the_runs": "A run of rough relaxations has up to four, with the time of all and the steps of the longest.", "run_times": ["rough r²SCAN relaxations of a search, in our DFT code, 40 runs (173 to 174 atoms): 88 to 2,478 s each on 4 vCPUs (AMD EPYC, Intel Xeon).", "relaxations with a learned potential, and not DFT (173 atoms): 5 s on one shared H100.", "r²SCAN relaxation and single point, in our DFT code, 6 runs (173 to 174 atoms): 240 to 937 s each on 8 vCPUs (AMD EPYC 9755, Intel Xeon).", "single points in HSE06, DD-PBE0, HISS, with the search for lower states, in our DFT code, 2 runs (173 atoms): 44 to 120 s each on one H100.", "HSE06 relaxation and single point, in our DFT code, 2 runs (173 atoms): 30 to 59 s each on one H100.", "single points in HSE06, DD-PBE0, HISS, with the search for lower states, in our DFT code, 2 runs (173 to 174 atoms): 733 to 1,236 s each on 16 vCPUs (AMD EPYC, Intel Xeon).", "HSE06 relaxation and single point, in our DFT code, 2 runs (173 to 174 atoms): 529 to 1,412 s each on 16 vCPUs (Intel Xeon).", "the molecule O₂ in each method, in our DFT code (2 atoms): 44 s on one H200.", "r²SCAN force constants by finite differences, in our DFT code (174 atoms): 580 s on 8 vCPUs (Intel Xeon).", "single points in r²SCAN, HSE06, DD-PBE0, HISS, with the search for lower states, in our DFT code (174 atoms): 7,914 s on 32 vCPUs (Intel Xeon).", "single points in HSE06, with the search for lower states, in our DFT code (174 atoms): 40 s on one H100."]}